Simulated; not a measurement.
{"material": "amorphous SiO₂/largely crystalline HfO₂ with an oxide layer of 75% Dy and 25% Tl", "family": "dipole layers between amorphous silica and largely crystalline hafnia", "design": {"dopant": "Tl", "codopant": "Dy", "share": 75}, "added_cations_1e14_per_cm2": {"Dy": 5.44, "Tl": 1.81}, "method": "Learned potentials made this structure. NEP89 quenched the two films, and PET-MAD relaxed them, and then, with every mass set to 25 u, melted the middle of the stack at 5000 K, held it at 3200 K for 4.5 ps, cooled it to 1400 K in 9 ps and then to 100 K, and relaxed it. r²SCAN in our DFT code at 500 eV (PAW, Γ point, dipole correction) then relaxed it for up to 12 steps, towards 0.12 eV/Å. Atoms tagged 0 stayed where the potentials put them, and those tagged 2 moved as one body. The undoped stacks' and crystalline oxides' values were calculated beforehand in our DFT code, with the same PAW files. A threshold shift is the vacuum step of a blank, which is the same stack with a layer of HfO₂, less this stack's. The learned potential is poor for open 4f shells, so it melted Y in place of Dy, and only the DFT relaxation tells the two apart. There Dy is trivalent, with its 4f electrons held in the core, so their levels are left out of the gap.", "check_against_measurements": "This method missed its check: for six elements, differences between mean shifts were 0.32 V off, where 0.25 was allowed and predicting no change gives 0.44. That supports a large change's direction, and not its size. The other quantities are unchecked. Measured with Dy alone, in other stacks: about −0.25 V from a 1 nm cap, of which an unknown share reached the interface (Van Elshocht et al., Journal of Vacuum Science and Technology B 27, 209, 2009). No measured shift was compared for Tl.", "limits": "There is no silicon channel, gate metal or fixed charge, and the layer was put at the interface by hand. The potentials have no explicit long-range electrostatics. PET-MAD's energies favour large dipoles more than r²SCAN's do, so it probably exaggerates differences between layers. The slab's free faces can set its gap. The melt's height is fixed by an assumed volume for each oxide, which the added thickness mostly repeats.", "note": "This is one small glass. Its step scatters from glass to glass by 0.6 to 1.2 V, depending on the layer, so only the mean of many is a prediction. A state's shares are as our DFT code divides it among the atoms, and another division would give other shares.", "caution": "Some of these results are doubtful; see the notes after them.", "zero_of_the_shifts": "The blank only adds HfO₂ to HfO₂, which should shift nothing, yet its vacuum step lies 0.26 ± 0.05 V from that of the stack with no layer, for an unknown cause. So the zero of these shifts is unsure by about that much, and those from the blank were mostly more negative than the measured ones.", "threshold_shift_of_all_cells_V": {"mean": -0.504, "standard_error": 0.078, "cells": 124, "mean_from_the_stack_with_no_layer": -0.222}, "r2SCAN": {"vacuum_step_hafnia_less_silica_eV": -1.114, "slab_gap_eV": 3.873, "highest_filled_state_shares": {"O": 0.88, "Si": 0.01, "Hf": 0.0, "Tl": 0.06, "Dy": 0.04}, "lowest_empty_state_shares": {"O": 0.49, "Si": 0.0, "Hf": 0.5, "Tl": 0.0, "Dy": 0.01}, "threshold_shift_V": 0.023, "largest_force_left_eV_per_angstrom": 0.106, "dopants": {"Dy": {"effective_coordination_number": 5.13, "oxygen_bond_angstrom": 2.255, "share_of_its_oxygens_on_Si": 0.59, "share_of_its_oxygens_on_Hf": 0.41}, "Tl": {"effective_coordination_number": 3.65, "oxygen_bond_angstrom": 2.705, "share_of_its_oxygens_on_Si": 0.67, "share_of_its_oxygens_on_Hf": 0.33}}, "Si_O_Si_bridges": 41, "oxygens_on_one_Si": 14, "O_O_bonds": 0}, "structure_from_the_learned_potentials": {"cell_angstrom": [10.5, 10.5, 29.0], "elements": "O O O Si O O Si Si O O O O O O Si O O Si Si O O O Si O O Si Si Si Si O O O Si Si O O O O O O O O O Si O Si O O O O O O Si Si Si O Si O Si O Si O O Si O Si Si O O O O O O O Hf Hf O O O Hf O O O Hf O Hf Hf O O O O Hf O Hf O O Hf O Hf O Hf O O Hf O Hf O O O O O O Hf O O O O Hf Hf Hf O O O O O Hf O Hf O O O Hf Hf Hf O O Hf O Hf O O O O O O Tl Tl O O O Dy O O Dy Dy Dy Dy O O O O Dy", "tags": "010101000100110001111001111100000010100001110011001100111000000011110011212111122111122221111111211112222122122221112211222111121211211221221121111111111111111111", "positions_angstrom": [[1.491, 1.993, 8.728], [2.226, 4.198, 10.107], [9.067, 2.102, 5.222], [4.928, 8.39, 11.833], [9.126, 8.83, 7.38], [4.713, 7.09, 12.727], [10.117, 4.784, 8.104], [3.852, 3.66, 6.391], [1.049, 8.034, 7.446], [5.048, 8.202, 10.224], [8.272, 7.332, 5.379], [5.706, 0.946, 7.949], [7.666, 2.058, 9.692], [0.268, 10.176, 8.838], [5.2, 6.271, 7.006], [8.322, 10.027, 5.184], [3.523, 3.583, 7.951], [0.79, 0.911, 9.706], [5.725, 4.232, 14.065], [1.272, 6.278, 11.09], [6.403, 9.018, 12.209], [2.605, 4.09, 5.479], [10.39, 8.672, 8.382], [1.873, 0.288, 10.797], [0.611, 4.125, 12.198], [8.657, 1.915, 11.041], [6.897, 10.381, 11.382], [0.856, 4.732, 10.759], [1.323, 4.971, 5.853], [8.034, 4.657, 5.576], [4.728, 7.453, 6.0], [4.507, 6.543, 8.453], [7.152, 0.854, 8.7], [3.943, 8.838, 6.296], [2.561, 8.208, 9.994], [4.949, 4.838, 6.301], [10.116, 4.7, 9.699], [9.481, 3.463, 7.4], [6.614, 1.457, 5.503], [8.233, 0.871, 7.481], [0.058, 4.29, 5.114], [7.046, 10.098, 9.741], [4.006, 10.456, 17.121], [3.912, 7.925, 9.117], [1.112, 4.947, 7.481], [1.286, 8.006, 5.834], [10.178, 1.738, 10.507], [3.785, 2.226, 10.261], [4.82, 10.1, 5.869], [6.773, 6.34, 7.267], [8.38, 3.214, 11.902], [10.098, 7.84, 9.755], [9.26, 3.594, 5.783], [5.319, 1.043, 6.359], [2.795, 2.922, 9.238], [3.62, 9.441, 12.059], [3.98, 9.549, 15.727], [9.29, 6.03, 7.464], [9.034, 8.709, 5.755], [0.013, 8.662, 5.106], [8.076, 6.075, 6.383], [2.578, 8.879, 5.445], [1.52, 6.485, 5.356], [8.101, 0.973, 5.858], [8.358, 0.476, 11.793], [2.222, 9.248, 11.2], [0.055, 7.388, 11.281], [0.916, 8.646, 11.945], [3.565, 8.89, 7.875], [4.25, 2.17, 5.963], [4.722, 5.339, 14.806], [5.826, 0.989, 11.719], [6.791, 5.416, 23.188], [3.536, 2.767, 16.466], [4.079, 5.653, 23.288], [4.169, 0.174, 19.154], [2.04, 4.577, 17.317], [2.549, 1.577, 18.986], [5.011, 3.865, 12.633], [4.196, 1.75, 23.327], [8.103, 0.301, 23.33], [4.344, 0.331, 14.739], [9.056, 1.334, 18.289], [8.649, 7.605, 19.785], [10.221, 3.73, 18.198], [6.86, 7.343, 22.502], [1.297, 3.609, 21.719], [5.157, 7.366, 23.721], [10.377, 3.533, 23.307], [0.51, 1.726, 16.51], [8.911, 5.908, 18.616], [5.167, 1.614, 16.2], [0.902, 10.091, 19.953], [1.69, 8.429, 18.992], [8.04, 1.473, 20.917], [7.101, 5.108, 13.852], [9.453, 9.123, 23.123], [1.402, 6.914, 17.731], [7.135, 8.974, 16.803], [8.419, 8.813, 18.288], [0.6, 0.911, 18.407], [7.919, 8.101, 23.894], [8.206, 6.226, 21.357], [9.069, 5.152, 22.882], [5.586, 1.999, 21.894], [7.202, 1.826, 19.008], [2.61, 2.159, 22.246], [4.789, 5.44, 21.473], [0.168, 7.344, 19.964], [2.225, 5.065, 22.725], [2.874, 0.042, 23.487], [8.378, 9.056, 21.413], [6.281, 3.921, 21.74], [6.09, 0.214, 19.754], [3.421, 10.057, 21.02], [6.831, 3.8, 19.868], [10.152, 6.812, 23.368], [4.068, 8.979, 22.957], [4.519, 6.799, 19.726], [3.355, 3.444, 18.361], [4.526, 3.7, 23.802], [5.387, 0.06, 23.448], [7.914, 3.34, 22.786], [2.031, 4.181, 19.862], [7.93, 8.593, 15.144], [0.596, 5.354, 18.842], [2.627, 7.009, 20.443], [9.28, 1.844, 22.664], [5.977, 2.867, 14.893], [0.101, 0.395, 23.275], [4.571, 5.289, 18.437], [9.289, 2.861, 16.776], [6.723, 0.16, 21.822], [7.038, 5.338, 18.155], [2.704, 2.964, 13.532], [2.772, 7.393, 23.183], [1.582, 0.263, 21.754], [1.097, 9.724, 17.544], [1.189, 6.87, 21.976], [5.694, 8.814, 21.554], [0.26, 1.893, 21.157], [10.499, 5.142, 21.23], [0.731, 8.839, 22.09], [7.418, 3.411, 17.415], [6.809, 6.633, 16.716], [0.261, 9.3, 15.125], [6.178, 4.18, 10.419], [6.528, 6.917, 19.535], [5.079, 2.111, 18.411], [9.448, 6.739, 12.217], [9.232, 4.708, 13.193], [3.838, 8.519, 18.804], [6.76, 0.518, 16.957], [3.032, 5.034, 12.876], [1.64, 3.344, 15.341], [6.395, 7.129, 14.433], [3.019, 6.392, 16.153], [5.265, 8.532, 15.855], [9.84, 3.798, 15.119], [2.768, 8.542, 15.469], [1.937, 5.49, 14.622], [3.943, 1.602, 12.354]]}, "structure_after_r2SCAN": {"cell_angstrom": [10.5, 10.5, 29.0], "elements": "O O O Si O O Si Si O O O O O O Si O O Si Si O O O Si O O Si Si Si Si O O O Si Si O O O O O O O O O Si O Si O O O O O O Si Si Si O Si O Si O Si O O Si O Si Si O O O O O O O Hf Hf O O O Hf O O O Hf O Hf Hf O O O O Hf O Hf O O Hf O Hf O Hf O O Hf O Hf O O O O O O Hf O O O O Hf Hf Hf O O O O O Hf O Hf O O O Hf Hf Hf O O Hf O Hf O O O O O O Tl Tl O O O Dy O O Dy Dy Dy Dy O O O O Dy", "tags": "010101000100110001111001111100000010100001110011001100111000000011110011212111122111122221111111211112222122122221112211222111121211211221221121111111111111111111", "positions_angstrom": [[1.491, 1.993, 8.728], [2.187, 4.152, 10.144], [9.067, 2.102, 5.222], [4.911, 8.443, 11.748], [9.126, 8.83, 7.38], [4.644, 7.115, 12.575], [10.117, 4.784, 8.104], [3.852, 3.66, 6.391], [1.049, 8.034, 7.446], [5.074, 8.292, 10.145], [8.272, 7.332, 5.379], [5.706, 0.946, 7.949], [7.66, 2.066, 9.665], [0.249, 10.185, 8.826], [5.2, 6.271, 7.006], [8.322, 10.027, 5.184], [3.523, 3.583, 7.951], [0.762, 0.923, 9.694], [5.576, 4.287, 13.881], [1.24, 6.245, 11.088], [6.379, 9.039, 12.185], [2.605, 4.09, 5.479], [10.39, 8.672, 8.382], [1.84, 0.293, 10.776], [0.477, 4.109, 12.191], [8.632, 1.936, 11.021], [6.898, 10.408, 11.38], [0.8, 4.693, 10.767], [1.323, 4.971, 5.853], [8.034, 4.657, 5.576], [4.728, 7.453, 6.0], [4.507, 6.543, 8.453], [7.152, 0.854, 8.7], [3.943, 8.838, 6.296], [2.567, 8.183, 9.993], [4.949, 4.838, 6.301], [10.082, 4.701, 9.692], [9.481, 3.463, 7.4], [6.614, 1.457, 5.503], [8.233, 0.871, 7.481], [0.058, 4.29, 5.114], [7.076, 10.104, 9.744], [3.74, 10.532, 16.857], [3.914, 7.928, 9.102], [1.112, 4.947, 7.481], [1.286, 8.006, 5.834], [10.158, 1.764, 10.491], [3.815, 2.198, 10.192], [4.82, 10.1, 5.869], [6.773, 6.34, 7.267], [8.3, 3.236, 11.85], [10.112, 7.832, 9.737], [9.26, 3.594, 5.783], [5.319, 1.043, 6.359], [2.789, 2.913, 9.232], [3.623, 9.49, 11.992], [3.729, 9.618, 15.467], [9.29, 6.03, 7.464], [9.034, 8.709, 5.755], [0.013, 8.662, 5.106], [8.076, 6.075, 6.383], [2.578, 8.879, 5.445], [1.52, 6.485, 5.356], [8.101, 0.973, 5.858], [8.361, 0.5, 11.79], [2.222, 9.262, 11.167], [0.06, 7.401, 11.262], [0.936, 8.64, 11.924], [3.565, 8.89, 7.875], [4.25, 2.17, 5.963], [4.544, 5.366, 14.609], [5.841, 1.024, 11.703], [6.443, 5.483, 22.91], [3.243, 2.86, 16.21], [3.73, 5.72, 23.01], [3.832, 0.254, 18.893], [1.704, 4.631, 17.054], [2.22, 1.662, 18.692], [4.926, 3.948, 12.417], [3.847, 1.817, 23.049], [7.754, 0.368, 23.052], [4.089, 0.417, 14.494], [8.757, 1.408, 18.026], [8.334, 7.67, 19.531], [9.897, 3.785, 17.949], [6.512, 7.41, 22.223], [0.948, 3.676, 21.44], [4.809, 7.433, 23.443], [10.028, 3.6, 23.029], [0.21, 1.799, 16.221], [8.592, 5.977, 18.352], [4.869, 1.713, 15.986], [0.612, 10.161, 19.658], [1.369, 8.491, 18.699], [7.695, 1.549, 20.642], [6.953, 5.16, 13.727], [9.105, 9.191, 22.845], [1.112, 6.972, 17.449], [6.862, 9.113, 16.598], [8.121, 8.926, 18.083], [0.291, 0.971, 18.108], [7.571, 8.168, 23.616], [7.858, 6.293, 21.079], [8.721, 5.22, 22.603], [5.238, 2.067, 21.616], [6.888, 1.897, 18.737], [2.261, 2.227, 21.968], [4.441, 5.507, 21.195], [-0.146, 7.403, 19.675], [1.876, 5.133, 22.447], [2.525, 0.109, 23.209], [8.03, 9.124, 21.134], [5.932, 3.989, 21.461], [5.752, 0.286, 19.473], [3.101, 10.154, 20.753], [6.482, 3.886, 19.596], [9.804, 6.88, 23.089], [3.72, 9.047, 22.679], [4.196, 6.888, 19.468], [3.026, 3.527, 18.099], [4.178, 3.768, 23.524], [5.038, 0.128, 23.169], [7.566, 3.407, 22.508], [1.712, 4.265, 19.597], [7.734, 8.737, 14.986], [0.271, 5.417, 18.561], [2.31, 7.112, 20.195], [8.932, 1.912, 22.386], [5.758, 2.877, 14.645], [-0.247, 0.462, 22.997], [4.218, 5.412, 18.131], [8.986, 2.921, 16.516], [6.374, 0.227, 21.544], [6.73, 5.411, 17.908], [2.652, 3.063, 13.372], [2.424, 7.46, 22.905], [1.234, 0.331, 21.476], [0.778, 9.786, 17.245], [0.84, 6.938, 21.698], [5.345, 8.881, 21.276], [-0.086, 1.956, 20.883], [10.15, 5.206, 20.95], [0.382, 8.907, 21.812], [7.113, 3.506, 17.151], [6.543, 6.739, 16.483], [-0.001, 9.396, 14.841], [6.064, 4.121, 10.226], [6.208, 7.008, 19.273], [4.755, 2.207, 18.16], [9.399, 6.831, 12.172], [9.065, 4.815, 13.064], [3.515, 8.61, 18.536], [6.483, 0.646, 16.753], [2.977, 5.123, 12.728], [1.376, 3.441, 15.055], [6.261, 7.196, 14.285], [2.796, 6.46, 15.977], [5.04, 8.638, 15.585], [9.62, 3.957, 14.96], [2.529, 8.6, 15.226], [1.771, 5.576, 14.412], [3.934, 1.678, 12.321]]}, "notes_on_the_results": {"known_limit": "Where our DFT code holds a lanthanide's 4f shell in the core, it uses pslibrary's PAW files with an added f projector. That projector was set by agreement with VASP, so a repeat in VASP isn't wholly independent. "}, "run_times": ["melt and quench of 2 cells with the learned potential PET-MAD, 64 runs (162 atoms): 2,609 to 7,715 s each on 4 vCPUs (AMD EPYC, Intel Xeon).", "r²SCAN relaxation in our DFT code, 124 runs (162 atoms): 99 to 851 s each on 16 vCPUs (AMD EPYC, Intel Xeon).", "HSE06 single point in our DFT code, 4 runs (162 atoms): 441 to 795 s each on 16 vCPUs (AMD EPYC, Intel Xeon)."]}